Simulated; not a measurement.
{"formula": "C18H21N", "space_group": "P-1", "property": "band gap", "method": {"name": "HSE06, without phonons or spin–orbit coupling, but for the values that name the coupling", "program": "dft", "known_error": "In our tests on crystals of molecules or rare-gas atoms, HSE06's gap was 2 to 4.6 eV narrower than our G₀W₀'s and 3.8 narrower than one measured band gap, though 0.3 above one edge of absorption."}, "notes": ["Coordinates of k are in the reciprocal axes of the conventional cell."], "values": {"band_gap_eV": 5.3, "gap_type": "indirect", "valence_top_at": "zone-boundary point k = (0.5, 0, −0.5)", "conduction_bottom_at": "zone-boundary point k = (0, 0, 0.5)", "least_direct_gap_eV": 5.34, "least_direct_gap_at": "zone-boundary point k = (0, 0, 0.5)", "band_gap_with_spin_orbit_eV": 5.3}, "structure": {"cell": {"a": 7.198, "b": 9.683, "c": 10.53, "alpha": 113.4, "beta": 99.17, "gamma": 94.8}, "sites": [["C", "2i", 0.0168, 0.1855, 0.3837], ["C", "2i", 0.1509, 0.6462, 0.789], ["C", "2i", 0.1696, 0.912, 0.9207], ["C", "2i", 0.188, 0.8587, 0.6783], ["C", "2i", 0.184, 0.6795, 0.9492], ["C", "2i", 0.232, 0.0315, 0.773], ["C", "2i", 0.2314, 0.0602, 0.9148], ["C", "2i", 0.2286, 0.8568, 0.0354], ["C", "2i", 0.2337, 0.798, 0.7939], ["C", "2i", 0.2481, 0.8416, 0.4335], ["C", "2i", 0.2391, 0.6928, 0.3013], ["C", "2i", 0.2723, 0.1498, 0.7343], ["C", "2i", 0.2747, 0.2082, 0.0188], ["C", "2i", 0.3128, 0.2987, 0.8395], ["C", "2i", 0.2995, 0.6299, 0.5003], ["C", "2i", 0.3061, 0.8035, 0.563], ["C", "2i", 0.3148, 0.3277, 0.9801], ["C", "2i", 0.3517, 0.5941, 0.3572], ["H", "2i", 0.0125, 0.8914, 0.8936], ["H", "2i", -0.0017, 0.6194, 0.7417], ["H", "2i", 0.0593, 0.6303, 0.973], ["H", "2i", 0.1111, 0.8827, 0.4312], ["H", "2i", 0.0908, 0.6364, 0.2553], ["H", "2i", 0.1511, 0.8957, 0.1211], ["H", "2i", 0.1544, 0.5723, 0.4849], ["H", "2i", 0.2164, 0.5504, 0.7283], ["H", "2i", 0.2728, 0.1298, 0.6255], ["H", "2i", 0.2765, 0.2308, 0.1286], ["H", "2i", 0.3039, 0.6287, 0.9781], ["H", "2i", 0.296, 0.7138, 0.2195], ["H", "2i", 0.3182, 0.4725, 0.2872], ["H", "2i", 0.344, 0.3926, 0.8107], ["H", "2i", 0.3528, 0.9323, 0.4371], ["H", "2i", 0.3471, 0.4442, 0.0602], ["H", "2i", 0.381, 0.8937, 0.0818], ["H", "2i", 0.3902, 0.8134, 0.8207], ["H", "2i", 0.3949, 0.5936, 0.5683], ["H", "2i", 0.4535, 0.8578, 0.6164], ["H", "2i", 0.5051, 0.6304, 0.3739], ["N", "2i", 0.1792, 0.2221, 0.4288]], "relaxed_in": "r²SCAN+rVV10", "starting_structure": "a measured one from the Crystallography Open Database"}, "ground_state": {"method": "r²SCAN+rVV10", "program": "dft", "energy_above_hull_meV_per_atom": 136, "band_gap_eV": 4.5, "magnetic_order": "none"}, "notes_on_the_results": {"notes": ["Spin–orbit coupling doesn't change the gap in r²SCAN on this structure, and so is taken not to change HSE06's.", "The remaining notes are on the crystal's structure and ground state.", "Its volume ends 8% smaller than in the measured structure from which it began. The calculation leaves out thermal and zero-point expansion."]}, "run_times": {"this_property": ["HSE06 single point with band energies (80 atoms, 12 k-points, bands at 6 k-points): 20 s on 32 vCPUs (AMD EPYC).", "r²SCAN single point, 2 runs (80 atoms): 7 s (16 k-points) and 31 s (80 k-points) on 16 vCPUs (AMD EPYC).", "r²SCAN single point with band energies, 2 runs (80 atoms, 16 k-points): 11 s (bands at 30 k-points) and 26 s (bands at 77 k-points) on 16 vCPUs (AMD EPYC).", "r²SCAN+SOC single point with band energies (80 atoms, 16 k-points, with a search for the band edges over many further k-points): 20 s on 16 vCPUs (AMD EPYC).", "Together these used 36 vCPU-minutes.", "Of these, the runs added for a study of the band edges with spin–orbit coupling (methods run: r²SCAN, r²SCAN+SOC) used 25 vCPU-minutes.", "A calculation may also rest on runs that weren't added for it."]}}